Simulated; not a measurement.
{"formula": "Sr2FeO4", "space_group": "I4/mmm", "property": "phonon-limited electrical resistivity", "method": {"name": "Harmonic phonons and their coupling to each spin's electrons by linear response in PBEsol, without spin–orbit coupling, and then the Boltzmann equation with the spins held in the ground state's order, whose result our own script scales to the converged plasma energies", "program": "dft", "known_error": "It leaves out magnons and disorder of the spins, and in our tests it gave 0.24 to 0.79 times the measured resistivities of seven magnets that are ordered at 300 K, and Fe's current a polarisation of 21%, against 77% measured in a film (arXiv:2412.20531)."}, "notes": ["The mesh of phonons stands for a supercell 11 Å wide.", "The resistivity that is given without an axis is the inverse of the conductivity's mean over directions, any mean free path is a mean too, and each plasma energy a root mean square.", "Magnons and disorder of the spins are left out. They add to the resistivity and mix the two spins' currents, the more so the nearer the ordering temperature is, which isn't calculated here.", "A magnet's phonons are interpolated plainly, with no correction from the mesh for the Fermi surface, which can put λ a fifth or more off.", "These numbers are for spins that are held in order, which can itself make directions differ. If the real crystal orders only below 300 K, or not at all, then at 300 K its current isn't polarised, and any disordered moments may scatter more than the phonons do.", "It's in PBEsol since we don't run r²SCAN's linear response on magnets.", "The remaining notes are on the crystal's structure and ground state.", "Without a U, r²SCAN can turn an insulating oxide or halide with moments into a metal.", "r²SCAN can give a metal moments that are too large, or that the real one lacks, and can choose the wrong order."], "caution": "Some of these results are doubtful; see the notes after them.", "values": {"resistivity_300K_microohm_cm": 62, "resistivity_by_axis_300K_microohm_cm": {"a": 44, "c": 360}, "current_weighted_mean_free_path_300K_nm": 5.4, "currents_spin_polarisation_towards_the_majority_percent": 34, "largest_size_of_that_polarisation_along_any_direction_percent": 38, "carriers_by_spin": {"majority": {"plasma_energy_eV": 2.6, "states_at_fermi_level_per_eV_per_atom": 0.065, "electron_phonon_coupling_lambda": 0.43, "transport_electron_phonon_coupling": 0.76}, "minority": {"plasma_energy_eV": 1.4, "states_at_fermi_level_per_eV_per_atom": 0.37, "electron_phonon_coupling_lambda": 0.38, "transport_electron_phonon_coupling": 0.4}}}, "structure": {"cell": {"a": 3.842, "c": 12.369}, "sites": [["Sr", "4e", 0, 0, 0.3577], ["Fe", "2a", 0, 0, 0], ["O", "4c", 0, 0.5, 0], ["O", "4e", 0, 0, 0.1556]], "relaxed_in": "r²SCAN", "starting_structure": "a calculated one from the Materials Project"}, "measured": ["The measured Néel temperature is 56 K, by neutron diffraction, on a powder (Adler et al., Physical Review B, 2022)."], "ground_state": {"method": "r²SCAN", "program": "dft", "energy_above_hull_meV_per_atom": 0, "magnetic_order": "ferromagnetic", "kind_of_order_is_decided_in_this_method": false}, "notes_on_the_results": {"notes": ["The values aren't for the structure given, but for the one to which it relaxes again in PBEsol, where its volume is 2.9% smaller. The moments within its atoms' spheres are 14% below the ground state's, and its net moment is 3.38 μB per formula unit, against the ground state's 3.83.", "The current is shared between the spins by Ziman's formula, as if only phonons scattered, and no collision flipped a spin. Its polarisation is then +34% in the mean over directions, and runs from −22% to +38% with the direction.", "Any mean free path isn't scaled to the converged plasma energies, and its convergence wasn't checked. With an eighth of the points on the mesh for the Fermi surface, the resistivity differs by up to 9%. For any spin that carries much of the current, the full mesh's density of states is within 3% of the converged one. The phonons' own mesh wasn't refined. The phonons were calculated directly at none of the wavevectors that would double the primitive cell, so an instability there could be missed.", "The remaining notes are on the crystal's structure and ground state.", "The magnetic order is undecided, since the lowest states are too close to rank with confidence."]}, "run_times": {"this_property": ["PBEsol single point, 2 runs (7 atoms, spin-polarised): 6 s (100 k-points) and 21 s (972 k-points) on 4 vCPUs (AMD EPYC).", "PBEsol relaxation (7 atoms, 400 k-points, spin-polarised, 7 steps): 14 s on 4 vCPUs (AMD EPYC).", "PBEsol relaxation (7 atoms, 972 k-points, spin-polarised, 12 steps): 13 s on 16 vCPUs (AMD EPYC).", "PBEsol DFPT electron–phonon coupling with its ground state and Boltzmann resistivity (7 atoms, 9×9×9 k-mesh, 3×3×3 q-mesh, 22×22×22 fine k- and q-mesh, spin-polarised): 12 min on 60 vCPUs (Intel Xeon).", "Together these used 12 vCPU-hours."]}}